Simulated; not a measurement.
{"formula": "K2OsBr4Cl2", "space_group": "C2/m", "property": "magnetic ordering temperature, exchange couplings and magnons", "method": {"name": "r²SCAN+rVV10 fit to collinear orders' energies, with a classical Monte Carlo", "program": "The DFT code and UppASD 6.0.2", "known_error": "On insulators in our tests, it came within a quarter of the measured ordering temperature for 8 of 17, and was mostly too high."}, "notes": ["The couplings are from the energies of collinear orders, with the relaxed crystal held. 16 runs were made, in cells of up to 36 atoms. The k-meshes have 24 to 42 points.", "The magnons are from linear spin-wave theory without anisotropy.", "The Curie–Weiss temperature is much rougher than an ordering temperature, and can have the wrong sign where couplings compete.", "A coupling's neighbours are the number of such pairs that an atom of its first site has, on average.", "With the same couplings, quantum spins S would have mean-field and Curie–Weiss temperatures (S + 1)/S times as large as these classical ones.", "The values leave out spin–orbit coupling.", "The remaining notes are on the crystal's structure and ground state.", "Without a U, the gap in r²SCAN+rVV10 of a compound with moments on an open d shell can be several times too narrow.", "The magnetic orders were compared without spin–orbit coupling, which is strong on Os, and can change which is lowest.", "r²SCAN+rVV10 can choose the wrong magnetic order, or give one to a crystal that really has none."], "caution": "The crystal's structure or ground state is in some doubt; see the notes after the results.", "values": {"neel_temperature_K": 67, "mean_field_temperature_K": 88, "curie_weiss_temperature_K": -88, "model_keeps_the_order": true, "magnon_bandwidth_meV": 23, "fastest_magnon_speed_km_per_s": 16, "slowest_magnon_speed_km_per_s": 12, "mean_spins_with_what_they_induce_μB": {"Os": 2.0}, "chief_couplings": [{"pair": "Os–Os", "distance_Å": 6.95, "neighbours": 4, "spins": "opposed", "J_meV": -2.46}, {"pair": "Os–Os", "distance_Å": 7.02, "neighbours": 4, "spins": "opposed", "J_meV": -3.25}, {"pair": "Os–Os", "distance_Å": 7.35, "neighbours": 2, "spins": "parallel", "J_meV": -0.13}, {"pair": "Os–Os", "distance_Å": 7.47, "neighbours": 2, "spins": "parallel", "J_meV": 0.12}]}, "structure": {"cell": {"a": 11.804, "b": 7.346, "c": 7.475, "beta": 128.55}, "sites": [["K", "4i", 0.2491, 0, 0.7235], ["Os", "2a", 0, 0, 0], ["Br", "8j", 0.0275, 0.2403, 0.791], ["Cl", "4i", 0.2468, 0, 0.2882]], "relaxed_in": "r²SCAN+rVV10", "starting_structure": "a calculated one from the Alexandria database"}, "ground_state": {"method": "r²SCAN+rVV10", "program": "dft", "energy_above_hull_meV_per_atom": 0, "magnetic_order": "antiferromagnetic"}, "notes_on_the_results": {"notes": ["They are fitted to E = −Σ J e·e over pairs of unit vectors, so a positive J favours parallel spins. There are 5 couplings, out to 9.2 Å, which take in those of longer bonds. Of the couplings, 1 is too small to tell from none, and taken as none. The fit misses the energies by 0.13 meV per spin, where those energies span 23 meV per spin.", "All of one atom's couplings add up to: Os +22.8 meV. In such a sum each counts as positive where it favours this order. In the model, parallel spins lie 23 meV per spin above this order, with the structure held.", "In the model this order is stable against every small turn, so no spiral, canting or other order lies lower.", "The remaining notes are on the crystal's structure and ground state.", "By the formula's charges, its Os has four 5d electrons, and in an octahedron spin–orbit coupling usually leaves such an ion with no moment (J = 0). So the real crystal may well have no moments on Os, and no order of them. In our tests K₂OsBr₆ and Ba₂YIrO₆ kept their moments even with the coupling, though both are really non-magnetic (Warzanowski et al., doi:10.1103/PhysRevB.108.125120, 2023; and Hammerath et al., arXiv:1707.06027, 2017)."]}, "run_times": {"this_property": ["r²SCAN+rVV10 single point, 16 runs (spin-polarised): from 11 s (18 atoms, 36 k-points) to 51 s (36 atoms, 24 k-points) on 16 vCPUs (Intel Xeon), summing to 6.5 min.", "UppASD, classical Heisenberg Monte Carlo temperature scan with the model's ground state and spin waves (2 spins and 12 couplings per cell, supercells of some thousands of spins): 20 s on 16 vCPUs (AMD EPYC).", "Together these used 1.8 vCPU-hours."]}}